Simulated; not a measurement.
{"formula": "YPd7Zn5", "space_group": "Imm2", "property": "plasma frequency and Fermi velocity", "method": {"name": "r²SCAN", "program": "The DFT code and BoltzTraP2 26.3.1", "known_error": "In our tests on 28 metals, its plasma frequencies missed the measured ones by 13% in the median and were mostly too high, most of all in the magnets Fe and FeSn, at 1.7 and 2.6 times the measured."}, "notes": ["BoltzTraP2 interpolated the bands from 1245 irreducible k-points. The sums over the Fermi surface are at 300 K, without spin–orbit coupling. The plasma frequency is Drude's, unscreened. All electrons are taken to have one mean free path λ, which isn't calculated. Correlations that make electrons heavier are left out."], "values": {"plasma_frequency_eV": 4.02, "rms_fermi_velocity_1e5_m_per_s": 5.57, "resistivity_times_mean_free_path_1e-16_ohm_m2": 18.5, "lowest_plasma_frequency_eV": 3.92, "highest_plasma_frequency_eV": 4.15, "resistivity_times_mean_free_path_along_best_axis_1e-16_ohm_m2": 17.7, "resistivity_times_mean_free_path_along_worst_axis_1e-16_ohm_m2": 19.6}, "structure": {"cell": {"a": 5.199, "b": 8.774, "c": 8.73}, "sites": [["Y", "2a", 0, 0, 0], ["Pd", "2a", 0, 0, 0.3384], ["Pd", "2a", 0, 0, 0.6529], ["Pd", "2b", 0, 0.5, 0.7168], ["Pd", "4d", 0, 0.2934, 0.4844], ["Pd", "4d", 0, 0.3422, 0.9958], ["Zn", "2b", 0, 0.5, 0.2625], ["Zn", "8e", 0.2472, 0.2516, 0.7403]], "relaxed_in": "r²SCAN", "starting_structure": "a calculated one from the Alexandria database"}, "ground_state": {"method": "r²SCAN", "program": "dft", "energy_above_hull_meV_per_atom": 86, "magnetic_order": "none"}, "notes_on_the_results": {"notes": ["The plasma frequency is 4.15 eV along a, 3.98 along b and 3.92 along c, with a root mean square of 4.02. On their own k-mesh, these sums have 0.30 states per eV and atom at the Fermi level.", "The resistivity times λ is 17.7 × 10⁻¹⁶ Ω m² along a, 18.4 along b and 19.6 along c, with a harmonic mean of 18.5."]}, "run_times": {"this_property": ["r²SCAN single point with band energies, 8 runs (13 atoms, 256 k-points): from 9 s (bands at 71 k-points) to 2.0 min (bands at 320 k-points) on 16 vCPUs, summing to 8.6 min.", "BoltzTraP2, band interpolation and Boltzmann transport, 4 runs (13 atoms, 6 bands): from 3 s (71 irreducible k-points) to 10 s (1,245 irreducible k-points) on 4 vCPUs (AMD EPYC), summing to 24 s.", "Together these used 2.3 vCPU-hours."]}}